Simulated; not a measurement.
{"formula": "AgCuAl2Te4", "space_group": "I-4", "property": "point defect", "of": {"defect": "interstitial H"}, "method": {"name": "r²SCAN+rVV10 supercell at one k-point, searched from several starting structures in PBEsol, corrected for its size, and set against HSE06's band edges", "program": "VASP 6.6.1, with our DFT code for the band edges and the permittivity, and pydefect 0.10.1 for the correction", "known_error": "Hydrogen's levels were 0.07 eV from measured ones on average in eight semiconductors; formation energies were 0.5 eV off for Schottky and Frenkel pairs, nearly all in halides, and a like calculation of neutral oxygen vacancies was 0.8 eV off."}, "notes": ["Charges from +1 to −3 were calculated, in a supercell of 48 atoms whose images lie 11.5 Å apart. There, at one mean-value k-point, away from Γ, VASP relaxed 17 defect structures with PBEsol, and then, with r²SCAN+rVV10, the best at each charge that the defect held. A relaxation stops, often at its first step in the second functional, once it is predicted to gain under 4 meV more in the first or 8 meV in the second, and that gain is counted. One that runs out of steps may have up to 50 meV left. The size correction (after Kumagai and Oba) uses a static permittivity of 9.7 to 9.9 by axis.", "H₂ is taken as no richer than at 1000 K and 1 bar, and all else is at 0 K.", "Only its likeliest places were calculated, so a lower one may have been missed. Only the nearest neighbours are listed, so longer bonds may be left out.", "The remaining notes are on the crystal's structure and ground state.", "r²SCAN+rVV10 puts Cu's and Ag's filled d levels too high, so such a compound's gap is typically 0.6 to 1.1 eV too narrow, and can close.", "With spin–orbit coupling a gap in r²SCAN+rVV10 is usually too narrow, so it needn't be nearer the real one than the gap without."], "caution": "Some of these results are doubtful; see the notes after them.", "values": {"host_band_gap_eV": 2.12, "stable_charges": [1, -1], "transition_levels": [{"charges": "+1/-1", "above_valence_band_eV": 0.66, "below_conduction_band_eV": 1.46}], "formation_energy_with_fermi_level_at_valence_band_top_eV": {"+1": 1.19, "-1": 2.51, "-2": 5.24, "-3": 7.19}, "formation_energy_with_fermi_level_in_mid_gap_eV": 1.45, "growth_for_these_energies": {"favours_the_defect": "most", "chemical_potentials_from_elements_at_0_K_eV": {"H": -0.71}, "in_equilibrium_with": ["H₂ gas at 1000 K and 1 bar"]}}, "structure": {"cell": {"a": 6.16, "c": 12.05}, "sites": [["Ag", "2a", 0, 0, 0], ["Cu", "2c", 0, 0.5, 0.25], ["Al", "2b", 0, 0, 0.5], ["Al", "2d", 0, 0.5, 0.75], ["Te", "8g", 0.2372, 0.2445, 0.3692]], "relaxed_in": "r²SCAN+rVV10", "starting_structure": "a calculated one from the Open Quantum Materials Database"}, "ground_state": {"method": "r²SCAN+rVV10", "program": "our DFT code", "energy_above_hull_meV_per_atom": 7, "magnetic_order": "none"}, "notes_on_the_results": {"notes": ["Aligned by the mean electrostatic potential, HSE06's valence-band top lies 0.43 eV below r²SCAN+rVV10's, and its conduction-band bottom 0.10 eV above r²SCAN+rVV10's, whose gap is 1.60 eV with the supercell's settings. These values leave out spin–orbit coupling, which narrows the ground state's gap by 0.14 eV. Unless it is said below, a deep level stays put while those edges move, so its depth changes by that edge's shift.", "The level (+1/−1) takes more than one electron at once (negative U), and there the charge 0 lies 0.58 eV higher by a hydrogen-like estimate.", "At a charge of +1, it has 1 Cu at 1.73 Å and 1 Te at 1.76 Å. At a charge of −1, it has 2 Al at 1.78 to 1.83 Å.", "At a charge of −3 it or the atoms near it can rearrange, but the best such structure that was found misses being stable by 0.43 eV where it comes nearest: it has 2 Al at 1.76 Å, and one Al atom has moved 2.1 Å off its site.", "At a charge of −3 at least one starting structure didn't settle, or rearranged the whole cell, and is left out."]}, "run_times": {"this_property": ["Our DFT code, r²SCAN single point, 2 runs (8 atoms): 10 s (36 k-points) and 19 s (200 k-points) on 4 vCPUs (AMD EPYC).", "Our DFT code, r²SCAN single point with band energies, 3 runs (8 atoms): from 14 s (36 k-points, bands at 18 k-points) to 20 s (36 k-points, bands at 62 k-points) on 4 vCPUs (AMD EPYC), summing to 48 s.", "Our DFT code, HSE06 single point with band energies (8 atoms, 4×4×4 k-mesh, bands at 2 k-points): 80 s on 16 vCPUs (AMD EPYC).", "Our DFT code, r²SCAN DFPT Γ-point phonons, permittivity and Born charges with their ground state (8 atoms, 75 k-points, 6×6×6 k-mesh for the density and further k-points of its own for the field's response): 62 s on 16 vCPUs (AMD EPYC).", "pydefect, finite-size charge corrections, 19 runs: 2 to 3 s each on 4 vCPUs (AMD EPYC), summing to 41 s.", "Its runs, timed or not, include those on the perfect crystal, and any on an element, but not those behind its hull of competing phases."]}}